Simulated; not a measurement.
{"formula": "C8H7CuO2S", "space_group": "Pc", "property": "Bader charges", "method": {"name": "r²SCAN+rVV10, with Bader's analysis of the density", "program": "our DFT code", "known_error": "In our tests on over 100 crystals, our DFT code's and VASP's mean charges of an element differed by 0.01 e in the median, and by about 0.3 e at most, in perchlorates, where our DFT code's match a calculation with all the electrons."}, "notes": ["Sites are numbered by element in the order of the structure's list, and are given only where an element's atoms differ by 0.05 e or more.", "A Bader charge is not an oxidation state: in a salt it's usually smaller, and in an alloy it also counts how the atoms share the space.", "Our own script averages the atoms' charges, and gives any maximum of the density on a bond between two like atoms of a non-metal or metalloid to those atoms.", "The remaining notes are on the crystal's structure and ground state.", "r²SCAN+rVV10 puts Cu's and Ag's filled d levels too high, so such a compound's gap is typically 0.6 to 1.1 eV too narrow, and can close."], "structure": {"cell": {"a": 3.854, "b": 19.069, "c": 6.259, "beta": 125.39}, "sites": [["Cu", "2a", 0.0205, 0.0213, 0.0108], ["H", "2a", 0.0019, 0.4349, -0.0034], ["H", "2a", 0.1183, 0.2447, 0.2334], ["H", "2a", 0.2067, 0.3063, 0.9194], ["H", "2a", 0.2166, 0.1196, 0.3698], ["H", "2a", 0.3374, 0.4658, 0.3279], ["H", "2a", 0.3027, 0.1809, 0.0571], ["H", "2a", 0.7758, 0.4638, 0.1631], ["C", "2a", 0.0458, 0.438, 0.1842], ["C", "2a", 0.1104, 0.3577, 0.4913], ["C", "2a", 0.1585, 0.2829, 0.5677], ["C", "2a", 0.1601, 0.2302, 0.4137], ["C", "2a", 0.208, 0.2652, 0.8002], ["C", "2a", 0.2129, 0.1606, 0.4896], ["C", "2a", 0.2602, 0.1956, 0.8765], ["C", "2a", 0.2657, 0.1432, 0.723], ["O", "2a", 0.0763, 0.3664, 0.2674], ["O", "2a", 0.1032, 0.4057, 0.6163], ["S", "2a", 0.3613, 0.0554, 0.8407]], "relaxed_in": "r²SCAN+rVV10", "starting_structure": "a measured one from the Crystallography Open Database"}, "values": {"mean_charges_e": {"Cu": 0.49, "H": 0.07, "C": 0.23, "O": -1.19, "S": -0.42}, "charges_of_unlike_sites_e": {"H1": 0.08, "H2": 0.08, "H3": 0.1, "H4": 0.04, "H5": 0.07, "H6": 0.05, "H7": 0.06, "C1": 0.42, "C2": 1.64, "C3": -0.01, "C4": -0.02, "C5": -0.02, "C6": -0.01, "C7": 0.0, "C8": -0.17, "O1": -1.16, "O2": -1.22}, "mean_basin_volumes_Å3": {"Cu": 16.1, "H": 6.0, "C": 9.5, "O": 16.1, "S": 21.1}}, "ground_state": {"method": "r²SCAN+rVV10", "program": "our DFT code", "energy_above_hull_meV_per_atom": 201, "magnetic_order": "none"}, "notes_on_the_results": {"notes": ["The remaining notes are on the crystal's structure and ground state.", "Its volume ends 6% smaller than in the measured structure from which it began. The calculation leaves out thermal and zero-point expansion."]}, "run_times": {"this_property": ["Our DFT code, r²SCAN+rVV10 single point with Bader charges (38 atoms, 96 k-points): 34 s on 16 vCPUs (AMD EPYC)."]}}